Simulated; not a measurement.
{"formula": "ThSi", "space_group": "Pnma", "property": "optical response and colour of a metal", "method": {"name": "r²SCAN", "program": "dft", "known_error": "In our tests on 21 metals, its reflectance near 633 nm missed the measured one by 4 percentage points in the median, but by 19 to 28 in copper, TiN and AuAl₂, and in an earlier test by 38 in VN."}, "notes": ["The spectrum is that of independent particles, without local fields or spin–orbit coupling. The free electrons' damping isn't calculated, but taken as 0.1 eV. The transitions between bands are smeared by 0.1 eV, and their lifetimes, which would smooth peaks and dips, are left out.", "A reflectance is a flat surface's at normal incidence, and the colour is that of its mirror reflection in daylight. They and ε are means over polarisations. The film is free-standing and has that mean ε, and the sunlight is AM1.5G. The sphere is far smaller than the wavelength, and a value for a range is a mean over photon energy.", "The lowest plasmon is taken as the first energy at which ε₁ rises through zero with an ε₂ under 2, or under 5 if that zero is sharp. The strongest peak of energy loss can lie far higher. Over 8 eV ε₁ often grazes zero, so the plasmon can be many eV wide, and another zero could have counted. Its energy hasn't been tested against measurement."], "caution": "The crystal's structure or ground state is in some doubt; see the notes after the results.", "structure": {"cell": {"a": 7.99, "b": 4.127, "c": 5.917}, "sites": [["Th", "4c", 0.18, 0.25, 0.1236], ["Si", "4c", 0.0379, 0.25, 0.6262]], "relaxed_in": "r²SCAN", "starting_structure": "a measured one from the Crystallography Open Database"}, "values": {"unscreened_plasma_energy_of_free_electrons_eV": 2.85, "least_unscreened_plasma_energy_over_polarisations_eV": 2.53, "polarisation_of_plasmon_and_onset": "along c", "lowest_plasmon_eV": 14.99, "interband_onset_eV": null, "reflectance_percent": {"450 nm": 49, "550 nm": 57, "633 nm": 57, "650 nm": 58}, "permittivity_at_633_nm": {"ε1": -2.4, "ε2": 21}, "interband_ε2": {"0.5 eV": 71, "0.75 eV": 55, "1 eV": 48, "1.25 eV": 36, "1.5 eV": 32, "2 eV": 21, "3 eV": 15, "5 eV": 8.3}, "plasmonic_quality_−ε1/ε2_at_633_nm": 0.11, "colour_CIELAB": {"L*": 80, "a*": 0, "b*": 7, "C*": 7}, "sunlight_absorbed_by_an_opaque_piece_percent": 40, "daylight_through_a_10_nm_film_percent": 24, "width_of_hyperbolic_range_eV": 0.0, "absorption_of_a_small_sphere_in_water_um2_per_um3": {"400 to 700 nm": 15, "700 to 1350 nm": 4.2}, "mean_interband_ε2_from_800_to_2500_nm": 46}, "ground_state": {"method": "r²SCAN", "program": "dft", "energy_above_hull_meV_per_atom": 0, "magnetic_order": "none"}, "notes_on_the_results": {"notes": ["The free electrons' plasma energy is 2.85 eV (2.5 along a, 2.9 along b and 3.1 along c). The plasmon is given for light polarised along c, where the crystal conducts best. That polarisation's ε₁ first rises through zero at 0.96 eV, but with an ε₂ of 41 that is too damped to count as a plasmon. The lowest zero that is sharp, or has little loss, is the plasmon at 14.99 eV.", "Up to 8 eV, the mean ε₂ of the transitions between bands has a local peak of 9.8 at 6.6 eV. For light polarised along c, the ε₂ of the transitions between bands is already over 1 at 0.3 eV, the lowest energy that is looked at, so no onset is given. A clear window, in which it stays under 1 just above the plasmon, is looked for only where the plasmon lies under 5 eV.", "At 633 nm, by axis, ε is 2.2 + 20i along a, −7.3 + 18i along b and −2.0 + 25i along c. Depending on the polarisation, it reflects 52% along a, 61% along b and 59% along c, a contrast of 9 points.", "The absorption of a small sphere of it in water has no strong, clear peak between 0.5 and 5 eV, but rises to 59 μm² per μm³ by 5 eV. The sphere's plasmon needs ε₁ near −3.5 and a small ε₂.", "From 0.60 eV to 2.70 eV, ε₁ is negative for one polarisation and positive for another, and that is the widest of several such stretches. But to count as hyperbolic it has to be larger in size than ε₂ in both, and no such range is 0.05 eV wide. Within that stretch it comes nearest at 1.28 eV, where ε is 5.2 + 30i along a, −13 + 45i along b and 2.3 + 34i along c.", "The remaining notes are on the crystal's structure and ground state.", "Only estimates put some other structures of this formula higher, so one may still be lower. They rest partly on a stored DFT result in the DFT code's r²SCAN, and partly on a structure that a learned potential relaxed, and DFT didn't."]}, "run_times": {"this_property": ["r²SCAN single point with independent-particle optics (8 atoms, 320 k-points, 103 empty bands): 28 min on 4 vCPUs (AMD EPYC)."]}}